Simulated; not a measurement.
{"material": "Cr(110) on TiSi(210) (FeB structure)", "family": "metal films on ceramics with which they would react", "design": {"metal": "Cr(110)", "substrate": "TiSi(210)"}, "interface": "Cr(110) on TiSi(210) (FeB structure)", "metal_structure": "bcc", "model": "A clean film on a clean face, at 0 K. It is strained to a common cell with at least six of its atoms to a layer, and never to a smaller one or a multiple of that, even where the two lattices match, so it usually meets the face at many different sites. The work of adhesion is the work to part them, or twice the metal's surface energy if that is less. The contact angle follows from it by the Young–Dupré equation.", "method": "r²SCAN+rVV10 with PAW at 450 eV, in our DFT code. The learned potential PET-MAD searched for the face's reconstruction and the film's placing, and DFT relaxed the lowest that it found, with the ceramic's lower half held and the film's outer layers rigid. There is no dipole correction. Each material's crystal and surface energy, and an insulator's band edges, were calculated once beforehand, and aren't among this design's timed runs.", "check_against_measurements": {"summary": "This method failed its check. On 45 pairs that would react, changes in the work of adhesion were 1.3 J/m² from those of liquid drops, mostly read at second hand, where 0.45 was allowed and predicting none gives 0.94. Under half of the large changes had the right sign. The drops' works were divided by 0.78, for temperature. A real drop lies on the products of its reaction, while this film lies on the unreacted crystal. The angle was not scored, and the height and any barrier are unchecked.", "properties": {}}, "warnings": ["This method makes chromium far too magnetic, with 2.4 to 2.8 μB inside test films and a lattice constant of 2.945 Å in our DFT code, and 2.7 μB and 2.950 Å for the crystal in VASP, against a measured 0.62 μB and 2.884 Å (as quoted by Harris-Lee et al. 2021, arXiv:2103.02532). Held nonmagnetic, in cells of other strains, its surface energy was a quarter higher, and its work to part about 0.1 J/m² higher on three oxides and 1.0 higher on one nitride. So its values needn't be real chromium's.", "The pair was screened for reactions by a potential with no spin, which can miss this metal's."], "work_of_adhesion_J_per_m2": 4.09, "work_to_part_J_per_m2": 4.09, "work_to_part_before_sides_relax_J_per_m2": 4.36, "work_to_part_by_PET_MAD_J_per_m2": 4.87, "given_back_as_sides_relax_J_per_m2": {"film": 0.04, "ceramic": 0.23}, "contact_angle_degrees": 72, "metal_surface_energy_J_per_m2": 3.13, "ceramic_surface_energy_mean_of_both_faces_J_per_m2": 1.82, "first_layer_above_highest_ceramic_atom_angstrom": 1.84, "first_layer_to_nearest_ceramic_atom": {"Cr–Si": {"least_angstrom": 2.38, "mean_angstrom": 2.55, "film_atoms": 16, "film_atoms_near_the_least": 16, "near_means_within_angstrom": 0.35}, "Cr–Ti": {"least_angstrom": 2.67, "mean_angstrom": 2.84, "film_atoms": 16, "film_atoms_near_the_least": 14, "near_means_within_angstrom": 0.35}}, "in_the_top_angstrom_of_a_cell_of_the_bare_face": "4 Si and 4 Ti", "area_angstrom2": 97.0, "film_principal_strains": [0.0419, -0.0514], "angle_as_laid_between_film_shortest_in_plane_bond_and_face_shortest_repeat_degrees": 0.0, "k_mesh": [5, 2, 1], "crystals": ["TiSi is indexed in Pnma, with a = 6.490 Å, b = 3.627 Å, c = 4.982 Å, as DFT relaxed it. It started from the Materials Project's entry mp-7092, which PET-MAD relaxed first."], "structure_relaxed_by_PET_MAD": {"cell_angstrom": [[0.0, 4.982, 0.0], [-19.469, 0.0, 0.0], [0.0, 0.0, 26.987]], "elements": ["Si", "Si", "Si", "Si", "Ti", "Ti", "Ti", "Ti", "Ti", "Ti", "Ti", "Ti", "Si", "Si", "Si", "Si", "Si", "Si", "Si", "Si", "Ti", "Ti", "Ti", "Ti", "Ti", "Ti", "Ti", "Ti", "Si", "Si", "Si", "Si", "Si", "Si", "Si", "Si", "Ti", "Ti", "Ti", "Ti", "Ti", "Ti", "Ti", "Ti", "Si", "Si", "Si", "Si", "Si", "Si", "Si", "Si", "Ti", "Ti", "Ti", "Ti", "Ti", "Ti", "Ti", "Ti", "Si", "Si", "Si", "Si", "Cr", "Cr", "Cr", "Cr", "Cr", "Cr", "Cr", "Cr", "Cr", "Cr", "Cr", "Cr", "Cr", "Cr", "Cr", "Cr", "Cr", "Cr", "Cr", "Cr", "Cr", "Cr", "Cr", "Cr", "Cr", "Cr", "Cr", "Cr", "Cr", "Cr", "Cr", "Cr", "Cr", "Cr", "Cr", "Cr", "Cr", "Cr", "Cr", "Cr", "Cr", "Cr", "Cr", "Cr", "Cr", "Cr", "Cr", "Cr", "Cr", "Cr", "Cr", "Cr", "Cr", "Cr", "Cr", "Cr", "Cr", "Cr", "Cr", "Cr", "Cr", "Cr", "Cr", "Cr"], "positions_angstrom": [[-8.055, 0.749, 5.5], [-17.789, 0.749, 5.5], [-3.188, 1.74, 5.5], [-12.922, 1.74, 5.5], [-5.55, 0.601, 5.908], [-15.284, 0.601, 5.908], [-0.683, 1.888, 5.908], [-10.418, 1.888, 5.908], [-7.527, 3.137, 6.324], [-17.261, 3.137, 6.324], [-2.659, 4.334, 6.324], [-12.394, 4.334, 6.324], [-0.09, 4.316, 6.177], [-9.824, 4.316, 6.177], [-4.957, 3.154, 6.176], [-14.692, 3.154, 6.176], [-1.02, 0.675, 8.049], [-10.755, 0.675, 8.049], [-5.888, 1.815, 8.049], [-15.622, 1.815, 8.049], [-3.328, 1.853, 8.169], [-13.062, 1.853, 8.169], [-8.194, 0.637, 8.169], [-17.929, 0.637, 8.169], [-0.454, 3.131, 8.676], [-10.189, 3.131, 8.676], [-5.322, 4.342, 8.676], [-15.056, 4.342, 8.676], [-2.758, 4.26, 8.822], [-12.492, 4.26, 8.822], [-7.625, 3.213, 8.822], [-17.359, 3.213, 8.822], [-8.538, 1.734, 10.457], [-18.273, 1.734, 10.457], [-3.675, 0.764, 10.455], [-13.41, 0.764, 10.455], [-6.004, 1.876, 10.671], [-15.738, 1.876, 10.671], [-1.128, 0.628, 10.646], [-10.862, 0.628, 10.646], [-3.1, 3.148, 11.137], [-12.835, 3.148, 11.137], [-7.987, 4.317, 11.121], [-17.721, 4.317, 11.121], [-5.415, 4.359, 11.2], [-15.149, 4.359, 11.2], [-0.545, 3.133, 11.229], [-10.279, 3.133, 11.229], [-1.305, 1.889, 13.332], [-11.04, 1.889, 13.332], [-6.128, 0.855, 13.49], [-15.862, 0.855, 13.49], [-8.537, 1.772, 13.01], [-18.271, 1.772, 13.01], [-3.642, 0.607, 13.011], [-13.377, 0.607, 13.011], [-5.85, 3.286, 13.331], [-15.585, 3.286, 13.331], [-0.992, 4.431, 13.308], [-10.726, 4.431, 13.308], [-3.372, 3.087, 13.705], [-13.107, 3.087, 13.705], [-8.246, 4.202, 13.713], [-17.98, 4.202, 13.713], [-7.193, 2.505, 15.395], [-4.753, 4.455, 15.383], [-11.949, 3.872, 15.547], [-9.598, 5.676, 15.37], [-14.46, 1.893, 15.432], [-19.406, 3.053, 15.41], [-16.857, 5.081, 15.554], [-21.838, 6.246, 15.436], [-7.123, 5.081, 15.554], [-4.726, 1.893, 15.432], [-12.103, 6.246, 15.436], [-9.672, 3.053, 15.41], [-14.487, 4.455, 15.383], [-19.332, 5.676, 15.37], [-16.928, 2.505, 15.395], [-21.684, 3.872, 15.547], [-8.393, 4.099, 17.404], [-5.947, 5.987, 17.431], [-13.28, 5.352, 17.416], [-10.836, 2.199, 17.422], [-15.683, 3.466, 17.419], [-20.515, 4.746, 17.413], [-18.132, 6.612, 17.408], [-22.994, 2.882, 17.42], [-5.948, 3.466, 17.419], [-23.014, 5.352, 17.416], [-10.781, 4.746, 17.413], [-8.397, 6.612, 17.408], [-13.259, 2.882, 17.42], [-18.127, 4.099, 17.404], [-15.682, 5.987, 17.431], [-20.57, 2.199, 17.422], [-7.173, 2.55, 19.405], [-4.739, 4.419, 19.405], [-12.04, 3.796, 19.405], [-9.607, 5.664, 19.405], [-14.474, 1.928, 19.405], [-19.341, 3.173, 19.405], [-16.907, 5.041, 19.405], [-21.774, 6.287, 19.405], [-7.173, 5.041, 19.405], [-4.739, 1.928, 19.405], [-12.04, 6.287, 19.405], [-9.606, 3.173, 19.405], [-14.474, 4.419, 19.405], [-19.341, 5.664, 19.405], [-16.907, 2.55, 19.405], [-21.774, 3.796, 19.405], [-8.39, 4.107, 21.487], [-5.956, 5.975, 21.487], [-13.257, 5.353, 21.487], [-10.823, 2.239, 21.487], [-15.69, 3.484, 21.487], [-20.558, 4.73, 21.487], [-18.124, 6.598, 21.487], [-22.991, 2.862, 21.487], [-5.956, 3.485, 21.487], [-22.991, 5.353, 21.487], [-10.823, 4.73, 21.487], [-8.39, 6.598, 21.487], [-13.257, 2.862, 21.487], [-18.124, 4.107, 21.487], [-15.69, 5.976, 21.487], [-20.558, 2.239, 21.487]]}, "structure_relaxed_by_DFT": {"cell_angstrom": [[0.0, 4.982, 0.0], [-19.469, 0.0, 0.0], [0.0, 0.0, 26.987]], "elements": ["Si", "Si", "Si", "Si", "Ti", "Ti", "Ti", "Ti", "Ti", "Ti", "Ti", "Ti", "Si", "Si", "Si", "Si", "Si", "Si", "Si", "Si", "Ti", "Ti", "Ti", "Ti", "Ti", "Ti", "Ti", "Ti", "Si", "Si", "Si", "Si", "Si", "Si", "Si", "Si", "Ti", "Ti", "Ti", "Ti", "Ti", "Ti", "Ti", "Ti", "Si", "Si", "Si", "Si", "Si", "Si", "Si", "Si", "Ti", "Ti", "Ti", "Ti", "Ti", "Ti", "Ti", "Ti", "Si", "Si", "Si", "Si", "Cr", "Cr", "Cr", "Cr", "Cr", "Cr", "Cr", "Cr", "Cr", "Cr", "Cr", "Cr", "Cr", "Cr", "Cr", "Cr", "Cr", "Cr", "Cr", "Cr", "Cr", "Cr", "Cr", "Cr", "Cr", "Cr", "Cr", "Cr", "Cr", "Cr", "Cr", "Cr", "Cr", "Cr", "Cr", "Cr", "Cr", "Cr", "Cr", "Cr", "Cr", "Cr", "Cr", "Cr", "Cr", "Cr", "Cr", "Cr", "Cr", "Cr", "Cr", "Cr", "Cr", "Cr", "Cr", "Cr", "Cr", "Cr", "Cr", "Cr", "Cr", "Cr", "Cr", "Cr"], "positions_angstrom": [[-8.055, 0.749, 5.5], [-17.789, 0.749, 5.5], [-3.188, 1.74, 5.5], [-12.922, 1.74, 5.5], [-5.55, 0.601, 5.908], [-15.284, 0.601, 5.908], [-0.683, 1.888, 5.908], [-10.418, 1.888, 5.908], [-7.527, 3.137, 6.324], [-17.261, 3.137, 6.324], [-2.659, 4.334, 6.324], [-12.394, 4.334, 6.324], [-0.09, 4.316, 6.177], [-9.824, 4.316, 6.177], [-4.957, 3.154, 6.176], [-14.692, 3.154, 6.176], [-1.02, 0.675, 8.049], [-10.755, 0.675, 8.049], [-5.888, 1.815, 8.049], [-15.622, 1.815, 8.049], [-3.328, 1.853, 8.169], [-13.062, 1.853, 8.169], [-8.194, 0.637, 8.169], [-17.929, 0.637, 8.169], [-0.454, 3.131, 8.676], [-10.189, 3.131, 8.676], [-5.322, 4.342, 8.676], [-15.056, 4.342, 8.676], [-2.758, 4.26, 8.822], [-12.492, 4.26, 8.822], [-7.625, 3.213, 8.822], [-17.359, 3.213, 8.822], [-8.559, 1.742, 10.46], [-18.293, 1.742, 10.46], [-3.696, 0.748, 10.459], [-13.431, 0.748, 10.459], [-6.018, 1.877, 10.666], [-15.753, 1.877, 10.666], [-1.147, 0.61, 10.656], [-10.881, 0.61, 10.656], [-3.149, 3.14, 11.122], [-12.884, 3.14, 11.122], [-8.028, 4.325, 11.109], [-17.762, 4.325, 11.109], [-5.454, 4.364, 11.2], [-15.188, 4.364, 11.2], [-0.579, 3.126, 11.209], [-10.313, 3.126, 11.209], [-1.416, 1.826, 13.151], [-11.15, 1.826, 13.151], [-6.229, 0.802, 13.429], [-15.964, 0.802, 13.429], [-8.614, 1.798, 13.013], [-18.348, 1.798, 13.013], [-3.728, 0.585, 13.018], [-13.462, 0.585, 13.018], [-5.891, 3.23, 13.286], [-15.626, 3.23, 13.286], [-1.033, 4.385, 13.296], [-10.768, 4.385, 13.296], [-3.402, 3.078, 13.7], [-13.136, 3.078, 13.7], [-8.278, 4.217, 13.687], [-18.012, 4.217, 13.687], [-7.212, 2.517, 15.494], [-4.757, 4.43, 15.487], [-12.017, 3.861, 15.649], [-9.625, 5.645, 15.481], [-14.514, 1.901, 15.526], [-19.38, 3.119, 15.542], [-16.888, 5.043, 15.632], [-21.807, 6.307, 15.488], [-7.153, 5.043, 15.632], [-4.78, 1.901, 15.526], [-12.072, 6.307, 15.488], [-9.645, 3.119, 15.542], [-14.491, 4.43, 15.487], [-19.359, 5.645, 15.481], [-16.946, 2.517, 15.494], [-21.752, 3.861, 15.649], [-8.41, 4.093, 17.638], [-5.965, 5.975, 17.644], [-13.277, 5.364, 17.647], [-10.836, 2.229, 17.642], [-15.702, 3.473, 17.642], [-20.562, 4.742, 17.646], [-18.142, 6.588, 17.645], [-23.011, 2.864, 17.642], [-5.967, 3.473, 17.642], [-23.012, 5.364, 17.647], [-10.828, 4.742, 17.646], [-8.407, 6.588, 17.646], [-13.277, 2.864, 17.642], [-18.144, 4.093, 17.638], [-15.699, 5.975, 17.644], [-20.57, 2.229, 17.642], [-7.188, 2.547, 19.754], [-4.755, 4.415, 19.754], [-12.056, 3.792, 19.754], [-9.622, 5.66, 19.754], [-14.489, 1.924, 19.754], [-19.356, 3.17, 19.754], [-16.923, 5.038, 19.754], [-21.79, 6.283, 19.754], [-7.188, 5.038, 19.754], [-4.755, 1.924, 19.754], [-12.056, 6.283, 19.754], [-9.622, 3.17, 19.754], [-14.489, 4.415, 19.754], [-19.356, 5.66, 19.754], [-16.923, 2.547, 19.754], [-21.79, 3.792, 19.754], [-8.405, 4.104, 21.836], [-5.972, 5.972, 21.836], [-13.272, 5.349, 21.836], [-10.839, 2.236, 21.836], [-15.706, 3.481, 21.836], [-20.573, 4.726, 21.836], [-18.14, 6.595, 21.836], [-23.007, 2.858, 21.836], [-5.972, 3.481, 21.836], [-23.007, 5.349, 21.836], [-10.839, 4.726, 21.836], [-8.405, 6.595, 21.836], [-13.272, 2.858, 21.836], [-18.14, 4.104, 21.836], [-15.706, 5.972, 21.836], [-20.573, 2.236, 21.836]]}, "notes_on_the_results": {"warnings": ["The ceramic itself would cleave for less than the work of adhesion, at 3.64 J/m².", "By PET-MAD's energies of known phases, these two would react, by 0.08 eV an atom. This is their contact before any new phase has grown."]}, "run_times": ["search of a film's placings with PET-MAD (128 atoms): 55 s on 16 vCPUs (Intel Xeon).", "r²SCAN+rVV10 relaxation of a slab in our DFT code (128 atoms): 1,502 s on 60 vCPUs (AMD EPYC).", "r²SCAN+rVV10 relaxation of a slab in our DFT code, 5 runs (64 atoms): 53 to 527 s each on 16 vCPUs (AMD EPYC, Intel Xeon)."]}